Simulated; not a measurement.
{"formula": "GaTe", "space_group": "C2/m", "property": "sound speeds, the Debye temperature, and rough estimates of the thermal conductivity", "method": {"name": "Christoffel's equation for sound, starting from the crystal as relaxed in r²SCAN", "program": "VASP 6.6.1", "run_in": "r²SCAN", "by_quantity": ["Debye temperature, longitudinal speed of sound, transverse speed of sound: r²SCAN, from the elastic constants"], "in_general": "The elastic constants, from strained cells in the ground state's own method, give the speeds and the Debye temperature. Cahill's model gives the conductivity of a glass, and Slack's formula a rough one for the crystal, with no scattering calculated and the anharmonicity guessed from Poisson's ratio. In our test on 51 measured crystals, with r²SCAN's elastic constants, Slack's was typically off by a factor of 2.6, either way. The ground state's own program gives the stresses. Our own scripts fit the elastic constants to them, and apply the published formulas.", "caveats": ["r²SCAN has no long-range dispersion forces, so any speed that rests on contacts between neutral layers, chains or molecules is unsure."]}, "notes": ["r²SCAN has no long-range dispersion forces, so any speed that rests on contacts between neutral layers, chains or molecules is unsure."], "values": {"longitudinal_sound_speed_of_a_polycrystal_in_km/s": 2.42, "shear_sound_speed_of_a_polycrystal_in_km/s": 1.44, "Debye_mean_of_the_sound_speeds_in_km/s": 1.37, "highest_sound_speed_in_any_direction_in_km/s": 3.79, "lowest_sound_speed_in_any_direction_in_km/s": 0.82, "acoustic_impedance_of_a_polycrystal_in_MRayl": 12.3, "Debye_temperature_from_the_elastic_constants_in_K": 128, "least_lattice_thermal_conductivity_at_300_K_by_Cahill's_model_in_W/(m_K)": 0.29, "lattice_thermal_conductivity_at_300_K_by_Slack's_formula_in_W/(m_K)": 0.7}, "structure": {"cell": {"a": 18.251, "b": 4.101, "c": 10.832, "beta": 107.55}, "sites": [["Ga", "4i", 0.0622, 0, 0.0832], ["Ga", "4i", 0.263, 0, 0.6959], ["Ga", "4i", 0.361, 0, 0.5862], ["Te", "4i", 0.0438, 0, 0.3212], ["Te", "4i", 0.3346, 0, 0.3312], ["Te", "4i", 0.3486, 0, 0.9437]], "relaxed_in": "r²SCAN", "starting_structure": "a measured one from the Crystallography Open Database"}, "notes_on_the_results": {"notes": ["Sound, from the elastic constants by VASP's r²SCAN: in a polycrystal 2.42 km/s lengthwise and 1.44 in shear, from a bulk modulus of 15.7 GPa, a shear modulus of 10.6 GPa and a density of 5.09 g/cm³. Its acoustic impedance is 12.3 MRayl.", "The three waves' speeds in km/s are 2.03, 1.43 and 1.13 along a; 3.79, 2.04 and 0.82 along b; 2.69, 1.32 and 1.09 along c. Over all directions they range from 0.82 to 3.79.", "Debye temperature: 128 K, from a mean speed of 1.37 km/s, which is over the single crystal's directions and weights the slowest waves most.", "Cahill's model gives 0.29 W/(m K) at 300 K for the conductivity that its lattice would have as a glass, which is roughly the least that it could have.", "Slack's formula gives 0.72 W/(m K) at 300 K, for 12 atoms in the primitive cell and a Grüneisen parameter of 1.39, which is only guessed from Poisson's ratio, 0.22. No scattering of phonons was calculated."]}, "run_times": {"this_calculation": ["The learned potential PET-OMat, finite-difference Hessian to precondition DFT's relaxation, 9 runs (12 atoms): 9 to 11 s each on 4 vCPUs (Intel Xeon), summing to 89 s.", "VASP, r²SCAN relaxation in a fixed cell for the elastic constants, 9 runs (12 atoms, 60 k-points): from 11 min (4 steps) to 30 min (7 steps) on 16 vCPUs, summing to 3.1 h.", "Together these used 49 vCPU-hours."]}}